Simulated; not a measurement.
{"formula": "Y5Pt2Sb", "space_group": "I4/mcm", "property": "relaxed structure and formation energy", "method": {"name": "r²SCAN", "program": "dft", "known_error": "On alloys and other crystals with few anions or none in our tests, it missed measured formation enthalpies by 0.05 eV per atom and volumes by 1.5% on average. Its competing phases and elements may have used any of our builds. Put on one zero, their energies agreed within 0.13 meV per atom in nine of ten, but about one magnetic run in fifty ended in another state."}, "notes": ["A learned potential took the relaxation's first steps, and DFT finished it. No distortion of lower symmetry was looked for, except any that an order of spins or orbitals brings, so the crystal may be unstable against one.", "The values with spin–orbit coupling rest on a further run, with no atom moved. All the others leave it out.", "The hull is built from a list of measured and predicted phases of these elements, in the same method. Most of those were relaxed by a learned potential and then loosely by DFT, which in a few left the potential's cell as it was.", "In our tests the cohesive energies of 22 transition metals missed by 0.4 eV per atom on average, and a compound carries its elements' errors in proportion.", "The states at the Fermi level are averaged over about 0.1 eV.", "A label such as Y1 counts that element's sites, in the structure's order.", "The formation energy is relative to hcp Y (ferromagnetic in r²SCAN, unlike the real metal; the moments lower that metal by about 40 meV per Y atom), fcc Pt and rhombohedral Sb.", "Our list of phases has no other structure of this formula, so none was compared.", "The relaxed crystal is itself among the listed phases, one from the Materials Project."], "values": {"formation_energy_eV_per_atom": -1.096, "energy_above_hull_meV_per_atom": 11, "cohesive_energy_eV_per_atom": 5.41, "band_gap_eV": 0.0, "states_at_fermi_level_per_eV_per_atom": 0.73, "unenhanced_sommerfeld_coefficient_mJ_per_K2_per_mol_of_atoms": 1.71, "density_g_per_cm3": 7.73, "volume_Å3_per_atom": 25.68, "magnetic_order": "none", "formation_energy_with_spin_orbit_eV_per_atom": -1.093, "band_gap_with_spin_orbit_eV": 0.0, "states_at_fermi_level_with_spin_orbit_per_eV_per_atom": 0.73, "dimensions_of_bonding": 3, "is_polar": false, "nearest_neighbours_Å": {"Y–Pt": 2.94, "Y–Sb": 3.3}, "neighbours": {"Y1": "4 Pt at 3.01 Å, 2 Sb at 3.39 Å and 8 Y at 3.49 Å", "Y2": "3 Pt (1 at 2.94 and 2 at 2.97 Å), 2 Sb at 3.30 Å and 5 Y at 3.45 to 3.76 Å", "Pt": "8 Y (2 at 2.94, 4 at 2.97 and 2 at 3.01 Å) and 1 Pt at 3.05 Å", "Sb": "10 Y (8 at 3.30 and 2 at 3.39 Å)"}, "lowest_mixture_of_other_formulas": [{"formula": "Y5Pt3", "space_group": "P4/ncc", "share_of_atoms": 0.5, "formation_energy_eV_per_atom": -1.088, "structure_is_from": "Alexandria"}, {"formula": "Y5PtSb2", "space_group": "Pnma", "share_of_atoms": 0.5, "formation_energy_eV_per_atom": -1.126, "structure_is_by_analogy": true}], "energy_above_that_mixture_meV_per_atom": 11}, "structure": {"cell": {"a": 7.785, "c": 13.557}, "sites": [["Y", "4c", 0, 0, 0], ["Y", "16l", 0.1566, 0.6566, 0.1386], ["Pt", "8h", 0.3615, 0.8615, 0], ["Sb", "4a", 0, 0, 0.25]], "relaxed_in": "r²SCAN", "before_relaxation": {"source": "a calculated one from the Materials Project", "space_group": "I4/mcm", "cell": {"a": 7.755, "c": 13.689}, "sites": [["Y", "4c", 0, 0, 0], ["Y", "16l", 0.1568, 0.6568, 0.1387], ["Pt", "8h", 0.3614, 0.8614, 0], ["Sb", "4a", 0, 0, 0.25]]}}, "notes_on_the_results": {"notes": ["No lower state came from starting with parallel or opposed spins."]}, "run_times": {"relaxation_and_ground_state": ["The learned potential PET-MAD, first guess at the structure, which DFT may not use (16 atoms): 10 s on 4 vCPUs (Intel Xeon).", "r²SCAN single point, 7 runs (16 atoms): from 9 s (75 k-points, light settings) to 33 s (75 k-points, spin-polarised, light settings) on 4 vCPUs (AMD EPYC), summing to 2.7 min.", "r²SCAN single point, 5 runs: from 10 s (16 atoms, 245 k-points) to 40 s (32 atoms, 64 k-points, spin-polarised, light settings) on 16 vCPUs (AMD EPYC), summing to 1.9 min.", "r²SCAN relaxation (16 atoms, 5×5×5 k-mesh, 5 steps): 13 s on 16 vCPUs (AMD EPYC).", "r²SCAN single point with band energies (16 atoms, 5×5×5 k-mesh, bands at 70 k-points): 14 s on 16 vCPUs (AMD EPYC).", "r²SCAN single point with density of states (16 atoms, 75 k-points, 600-point k-mesh for the density of states): 13 s on 16 vCPUs (AMD EPYC).", "r²SCAN+SOC single point with density of states (16 atoms, 75 k-points, 600-point k-mesh for the density of states): 59 s on 16 vCPUs (AMD EPYC).", "Together these used 68 vCPU-minutes."]}}